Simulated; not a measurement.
{"film": "amorphous In–Zn oxide (In:Zn = 5:1)", "defect": "one H in an oxygen vacancy", "series": "Single H atoms in oxygen vacancies in amorphous In–Zn oxide (In:Zn = 5:1), from site to site", "method": "Plane-wave PAW DFT in our DFT code, at the one k-point (¼, ¼, ¼) and at the film's own fixed lattice. r²SCAN found the structures, with the middle of a smooth cutoff at 330 eV in the searches and then at 540 eV. HSE06, DD-PBE0 and HISS are single points at those structures, at 510 eV. DD-PBE0 has 1/ε∞ = 0.244 of exact exchange, by the film's calculated ε∞, and HISS is a double range-separated hybrid. An even number of electrons was relaxed without spin, and then tested for a lower magnetic state in r²SCAN, but in the hybrids only at saddles with a narrow gap. \"HSE06, relaxed\" is no single point, but has each structure converged again in HSE06. At each charge DFT relaxed starting structures about the site, and for a full shell that stayed there a learned potential proposed more. The lowest form at the site was taken, which needn't be the lowest in the cell. Where hops were searched, it then settled, step by step, into any lower minimum that it reaches with its electrons kept, either over less than 0.2 eV or, if that minimum is no hop away, by a way no higher than its lowest hop. Values are for the settled form unless they say otherwise. Only forms with the H on metal were searched, and a hydroxyl beside trapped electrons may lie lower. Further electrons count as the defect's if a metal within 4.2 Å of the H has a good share of them, so their trap may be a new bond beside it. Some starts at −1 moved metals or an O by 1 to 3 Å to make room for one, and how fast such a form arises is unknown. The learned potential followed up only the first round of those starts, and only where that gave a new or lower form. A formation energy has the Fermi level at the conduction edge, counts O from ½O₂ and H from ½H₂ at rest, and has Kumagai and Oba's correction for a charge's images. A level (q/q′) is the Fermi level at which those charges tie. Levels are counted from the same method's conduction edge in the perfect cell, with its atoms at rest, so a negative one is in the gap and a positive one in the band. That edge is at Γ, from a 2×2×2 mesh. Electrons that spread over more than a quarter of the atoms are the band's, and give no value. Atoms' shares and charges, lengths and harmonic wavenumbers are r²SCAN's. A free energy adds the ideal gas and three modes for each atom that comes or goes, and no other change in the film's vibrations or edges. To see whether the glass itself had relaxed, each full shell's form was undone, with any missing O put back in the best of up to 25 holes. A form one hop away wasn't, and may include such a gain. It's the end of one of the lowest few hops, and others may end lower. In, Ga and Zn count as bonded to O within 2.65, 2.35 and 2.5 Å, and to H within 2.45, 2.2 and 2.25. A bond to O is broken or made if it passes that by 0.15 Å on both sides. Coordinates are in Å from the O, the vacant site, the H or the middle of two H.", "film's_making": "The film is modelled by 7 cubic, periodic and stoichiometric cells of 174 atoms, with no surface and no hydrogen of their own. A learned potential cooled each from a melt, at 30 K/ps from 1,900 to 700 K, at no pressure. Most compositions were cooled more slowly, but those like this one then tend to crystallise. 1 more of this film's cells was dropped for beginning to crystallise. r²SCAN relaxed the cells to zero pressure, though a cube keeps a shear stress of about 1 GPa, and aged them: it put a vacancy (neutral, and +2) or a proton at each O, or a hydride beside each metal atom, relaxed, undid that and relaxed again, and kept any form that was over 0.04 eV lower with no O–O or metal–metal bond. A wider search can still find lower ones. A sputtered or ALD film isn't made so, and its structure may differ.", "known_errors": "At 34 sites r²SCAN's search was repeated with twice the effort and another seed. Of their 60 forms, 49 kept their energy within 0.05 eV. Seven came out lower, by up to 0.4 eV (about 30% of r²SCAN's gap), and four higher, by up to 0.75. Forms in five compositions were relaxed again in cells eight times as large, in r²SCAN at the lower cutoff and with no new search. Some bare vacancies then gave their electrons to the band, and fell by 0.4 to 1.5 eV (30% of r²SCAN's gap or more), so the small cell can hold forms that a film wouldn't. They were all three neutral ones whose filled level lay within 0.3 eV of the conduction edge, three of 13 from there to 0.7, and seven of nine at +1 within 0.6, but none of 13 deeper forms. With electrons kept at the defect, 39 levels moved by 0.05 eV (root mean square; 4% of that gap), and 81 formation energies by 0.06, but 20 others, in which more than five atoms move over 0.5 Å, by 0.18 (15%). At the same structures, 16 r²SCAN levels differed in VASP by 0.04 eV, and 40 formation energies by 0.07 (root mean squares; 3 and 5% of the gap). From each method's conduction edge, 29 levels lay on average 0.57 eV higher in r²SCAN than in the RPA with G₀W₀'s edge, and 0.40 higher in HSE06 (19 and 14% of G₀W₀'s gap). DD-PBE0's and HISS's differed from the RPA's by 2 and 5% of it (root mean squares), though their gaps are 17% wider. Those tests were made before starts that rearrange the film were added at −1. With about twice the starts, that form's energy then stayed within 0.05 eV at 11 of 16 sites, fell at two, by up to 0.7 eV (about half of r²SCAN's gap), and rose at three, by up to 0.5. In cells eight times as large, 20 forms with two electrons trapped beside one H were relaxed again too. Five of the nine whose filled level lay over r²SCAN's conduction edge or within 0.3 eV of it gave them to the band, but none of 11 deeper ones. With their electrons kept, their levels moved by 0.05 eV (root mean square; 3% of r²SCAN's gap). ", "lab_check": "We found no measured thermodynamic level or formation energy of this defect in an amorphous film, so those and their trends with composition are unchecked. In crystalline ZnO, r²SCAN makes H on an O site a shallow donor, as is observed. Five of hydrogen's harmonic wavenumbers in crystalline ZnO and In₂O₃ were 5.3% from measured ones in r²SCAN (root mean square, with the stretches' anharmonicity taken out), which just misses our bar of 5%. This defect's two were 8% low and 5% high. HSE06's gap of amorphous InGaZnO₄ is 21% under measured ones, and DD-PBE0's and HISS's are 8 to 9% over.", "cell": {"atoms": "In60 Zn12 O102", "side_Å": 13.24, "film's_density_g/cm³": 6.63}, "site": "cell 3, site 164 (In2Zn), an O that was chosen at random, apart from its cell's others", "that_O_in_the_perfect_film": {"its_metals_(and_how_many_O_each_has)": "Zn at 1.93 Å (5 O), In at 2.10 Å (5 O), In at 2.14 Å (6 O)", "Bader_charge_e": -1.29, "electron's_potential_energy_over_the_mean_at_O_eV": 0.74, "atoms_within_3.5_Å_xyz": "O 0.00 0.00 0.00; Zn 1.53 0.33 -1.13; In -0.64 1.81 0.83; In -0.75 -1.74 -0.99; O 1.11 -1.86 -1.91; O -2.02 -1.97 0.70; O 2.16 -1.09 1.67; O -1.78 2.23 -0.92; O -1.67 -0.57 -2.52; O 0.88 1.55 -2.53; O 2.57 1.73 0.07; O 0.68 1.70 2.52; Zn 2.24 -2.20 -0.12; In -0.28 -2.45 2.08; In -1.19 1.57 -2.77; O 0.51 -3.37 0.36; In 2.66 0.89 1.99; O 3.28 -0.71 -0.96"}, "cell's_gap_eV": {"r²SCAN": 0.94, "HSE06": 1.91, "DD-PBE0": 2.54, "HISS": 2.8, "HSE06, relaxed": 2.0}, "calculated_static_permittivity_in_the_correction": 15.4, "charges": [{"charge": "+1", "starting_structures": "28", "hydrogen_is": "H on metal", "hydrogen": [{"nearest_O_Å": 2.801, "its_metals": "Zn at 1.74 Å (4 O), In at 2.00 Å (4 O)", "Bader_charge_e": -0.47}], "from_the_chosen_site_Å": 0.29, "film's_change": {"furthest_move": "In by 0.34 Å"}, "atoms_within_3.5_Å_xyz": "H 0.00 0.00 0.00; Zn 1.38 0.04 -1.06; In -0.72 1.65 0.89; In -0.88 -2.30 -1.16; O -1.85 1.91 -0.88; O 2.45 1.45 0.10; O 1.93 -1.33 1.66; O 0.78 1.25 -2.48; O 0.60 1.42 2.52; O 1.02 -2.08 -1.88; O -2.03 -2.18 0.61; O -1.74 -0.85 -2.46; Zn 2.16 -2.49 -0.09; In -1.28 1.30 -2.76; In 2.62 0.62 2.03; O 3.16 -0.96 -0.93; In -0.36 -2.73 2.07; O 0.14 3.46 0.08", "H's_wavenumbers_cm⁻¹": [1211, 882, 715], "formation_energy_eV": {"r²SCAN": 2.11, "HSE06": 2.07, "DD-PBE0": 2.35, "HISS": 2.65, "HSE06, relaxed": 2.13}, "of_which_the_images'_correction_in_r²SCAN_eV": 0.08, "to_add_for_a_free_energy_eV": {"for its O, against 0.2 bar of O₂": {"100 °C": -0.38}, "for its H, against 0.05 bar of H₂": {"100 °C": 0.29, "250 °C": 0.41}, "note": "Those two gases can't be in equilibrium together. In H₂, water sets a far lower potential for O, which wasn't calculated."}}, {"charge": "0", "starting_structures": "1, of which 1 gave electrons to the conduction band", "no_form": "r²SCAN found none here, and the hybrids weren't tried."}, {"charge": "−1", "starting_structures": "57, of which 56 gave electrons to the conduction band and 1 went to another place or bonding", "no_form": "r²SCAN found none here, and the hybrids weren't tried."}], "level_(+1/−1)_from_the_conduction_edge_eV": "None was found: in r²SCAN no starting structure held further electrons at the defect while that stayed at its site, so there it's a shallow donor.", "formation_energy_of_this_site's_vacancy_with_no_H,_before_any_settling_elsewhere,_by_charge_eV": {"+2": {"r²SCAN": 1.78, "HSE06": 1.82, "DD-PBE0": 2.39, "HISS": 2.81, "HSE06, relaxed": 1.87}, "0": {"r²SCAN": 3.54, "HSE06": 3.27, "DD-PBE0": 3.29, "HISS": 3.7, "HSE06, relaxed": 3.28}}, "energy_of_filling_it_from_H₂,_for_each_H,_with_electrons_at_the_conduction_edge_eV": {"from charge 0 to +1": {"r²SCAN": -1.42, "HSE06": -1.2, "DD-PBE0": -0.94, "HISS": -1.05, "HSE06, relaxed": -1.15}, "from charge +2 to +1": {"r²SCAN": 0.33, "HSE06": 0.24, "DD-PBE0": -0.04, "HISS": -0.16, "HSE06, relaxed": 0.26}}, "note_on_the_runs": "A run of rough relaxations has up to four, with the time of all and the steps of the longest.", "run_times": ["rough r²SCAN relaxations of a search, in our DFT code, 13 runs (174 atoms): 48 to 342 s each on 8 vCPUs (AMD EPYC, Intel Xeon).", "relaxations with a learned potential, and not DFT (174 atoms): 7 s on one shared H100.", "rough r²SCAN relaxations of a search, in our DFT code, 14 runs (174 atoms): 148 to 2,036 s each on 4 vCPUs (AMD EPYC, Intel Xeon).", "r²SCAN relaxation and single point, in our DFT code, 2 runs (174 atoms): 207 to 500 s each on 8 vCPUs (AMD EPYC, Intel Xeon).", "single points in HSE06, DD-PBE0, HISS, with the search for lower states, in our DFT code, 2 runs (174 atoms): 42 to 49 s each on one H100.", "HSE06 relaxation and single point, in our DFT code, 2 runs (174 atoms): 23 to 27 s each on one H100.", "r²SCAN force constants by finite differences, in our DFT code, 2 runs (174 atoms): 181 to 227 s each on 8 vCPUs (AMD EPYC).", "the molecule O₂ in each method, in our DFT code (2 atoms): 76 s on one H200.", "the molecule H₂ in each method, in our DFT code (2 atoms): 63 s on one H200.", "single points in r²SCAN, HSE06, DD-PBE0, HISS, with the search for lower states, in our DFT code (174 atoms): 148 s on one H100.", "single points in HSE06, with the search for lower states, in our DFT code (174 atoms): 44 s on one H100."]}